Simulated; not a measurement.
{"material": "amorphous Hf₀.₉B₀.₁O₁.₉₅ on GaN", "family": "amorphous insulators on GaN and silicon carbide", "design": {"channel": "GaN", "host": "Hf", "guest": "B", "share": 0.1, "nitrogen": 0}, "what": "one cell of amorphous Hf₀.₉B₀.₁O₁.₉₅", "formula": "Hf31B4O68", "method": "Quenched from the melt with the learned potential PET-MAD, which also gave the vibrations, and relaxed with its cell in r²SCAN (our DFT code). The gap with vibrations is from one snapshot, so its difference from the gap at rest is noisy. A gap is at Γ. It passes over one filled level for every 20 anions, and up to as many empty ones that are spread over fewer than ten atoms. The optical permittivity is from r²SCAN in VASP.", "check_against_measurements": {"summary": "Barriers for holes were compared with 18 photoemission values from three groups, mostly of simple oxides on GaN. A change of insulator within one group's values was 0.63 eV off, against 1.03 eV for predicting no change, but among the metal oxides alone it was hardly better than predicting no change. Barriers for electrons failed the same check (1.6 eV off, no better than no change), and oxynitrides, the interface's own dipole and the other properties are unchecked.", "properties": {"barrier for holes": {"bar": "missed, with an error in a change of 0.63 eV, where 0.5 was allowed and predicting no change gives 1.03", "least_change_taken_as_resolved": "0.65 eV"}}, "failed": {"barrier for electrons": "an error in a change of 1.63 eV, against a bar of 0.50 and 1.60 for predicting no change"}}, "known_limit": "Against 12 measured cases on GaN and SiC, ten of this method's conduction edges were within about 0.8 eV, as often high as low. MgO's was about 3 eV too low, and that of an oxide of Al and Ti 1.5 eV too high. So a change in the barrier for electrons between insulators was no better than predicting none.", "caveats": ["By our own rule, a cell is partly crystallised if its cations' strongest Bragg peak is over half a perfect crystal's. Glassy ones have 0.15 to 0.4 of it, and some lie between.", "The hybrid's gaps of these glasses can miss those of real films by about 2 eV either way. Silica's is 9.9 eV against a measured 8.9 (Afanas'ev and Stesmans, 2000), and MgO's barriers on GaN are 2.3 eV for holes and 0.1 for electrons, against a measured 1.2 and 2.8 (Supardan and colleagues, 2019)."], "quench_ps": 14.1, "partly_crystallised": false, "density_g_cm3": 8.607, "optical_permittivity_zz": 4.074, "gap_ev": {"r2scan": 4.746, "hse06": 5.671, "dielectric_dependent_pbe0": 6.389, "dielectric_dependent_pbe0_with_vibrations": 6.387}, "cations": {"B": {"anions_around": 3.5, "median_bond_angstrom": 1.414}, "Hf": {"anions_around": 6.677, "median_bond_angstrom": 2.119}}, "largest_force_left_ev_angstrom": 0.053, "structure_from_learned_potential": {"lattice_angstrom": [[10.894, 0.0, 0.0], [0.0, 10.894, 0.0], [0.0, 0.0, 10.894]], "sites_fractional": [["O", 0.3461, 0.4904, 0.3939], ["O", 0.0659, 0.9754, 0.2486], ["O", 0.3526, 0.5307, 0.8625], ["Hf", 0.0946, 0.1202, 0.3626], ["O", 0.1802, 0.2719, 0.4513], ["O", 0.0225, 0.2194, 0.2211], ["Hf", 0.0496, 0.8432, 0.9209], ["O", 0.2992, 0.0383, 0.7165], ["O", 0.3885, 0.1896, 0.574], ["Hf", 0.2577, 0.0651, 0.8973], ["O", 0.8147, 0.0524, 0.2108], ["O", 0.4052, 0.7413, 0.5351], ["O", 0.8584, 0.5581, 0.4514], ["B", 0.0593, 0.6997, 0.5978], ["O", 0.591, 0.0082, 0.3758], ["Hf", 0.5434, 0.6543, 0.1451], ["O", 0.5249, 0.5595, 0.7216], ["Hf", 0.4994, 0.0918, 0.7006], ["O", 0.3592, 0.7413, 0.1405], ["Hf", 0.3834, 0.1714, 0.1475], ["Hf", 0.5243, 0.8366, 0.4207], ["O", 0.6855, 0.0705, 0.6395], ["Hf", 0.2843, 0.5952, 0.2445], ["O", 0.7491, 0.2421, 0.403], ["O", 0.5198, 0.9085, 0.7845], ["Hf", 0.3004, 0.7131, 0.954], ["O", 0.6996, 0.6133, 0.043], ["O", 0.9486, 0.9052, 0.7825], ["O", 0.1146, 0.4939, 0.3127], ["O", 0.4561, 0.3003, 0.0292], ["Hf", 0.8026, 0.7721, 0.0831], ["O", 0.8099, 0.3518, 0.6331], ["Hf", 0.3125, 0.849, 0.6618], ["O", 0.7028, 0.3893, 0.9083], ["Hf", 0.7804, 0.964, 0.7813], ["O", 0.6152, 0.4461, 0.5224], ["O", 0.1291, 0.4196, 0.8761], ["Hf", 0.2083, 0.4474, 0.5099], ["B", 0.3908, 0.5722, 0.7432], ["O", 0.6865, 0.0615, 0.9145], ["B", 0.1872, 0.3445, 0.7972], ["Hf", 0.5943, 0.7325, 0.7931], ["Hf", 0.3099, 0.4109, 0.9964], ["Hf", 0.0556, 0.3941, 0.1613], ["O", 0.9662, 0.7615, 0.5095], ["Hf", 0.1919, 0.1613, 0.6174], ["O", 0.701, 0.274, 0.119], ["O", 0.2646, 0.0987, 0.2731], ["Hf", 0.6091, 0.2279, 0.9538], ["Hf", 0.5516, 0.9409, 0.9849], ["Hf", 0.998, 0.5623, 0.8606], ["Hf", 0.8211, 0.1838, 0.5752], ["O", 0.4168, 0.52, 0.1156], ["O", 0.3781, 0.9046, 0.3282], ["O", 0.5582, 0.088, 0.1079], ["O", 0.1614, 0.7902, 0.0645], ["O", 0.5719, 0.2612, 0.7607], ["O", 0.7055, 0.8335, 0.9123], ["O", 0.1073, 0.5962, 0.5236], ["O", 0.2524, 0.8752, 0.8598], ["O", 0.277, 0.2698, 0.8465], ["O", 0.8922, 0.7106, 0.2292], ["O", 0.3825, 0.7081, 0.7624], ["O", 0.1892, 0.5267, 0.093], ["O", 0.7212, 0.8232, 0.6747], ["O", 0.8828, 0.422, 0.2415], ["Hf", 0.0056, 0.6554, 0.3572], ["O", 0.9088, 0.9127, 0.0321], ["O", 0.6284, 0.8294, 0.1451], ["O", 0.2275, 0.2855, 0.109], ["O", 0.9917, 0.1379, 0.5206], ["O", 0.9753, 0.6405, 0.6893], ["O", 0.3452, 0.997, 0.0669], ["O", 0.2133, 0.0307, 0.4889], ["O", 0.339, 0.5202, 0.6302], ["O", 0.1513, 0.7822, 0.6343], ["O", 0.4532, 0.0976, 0.8907], ["O", 0.4954, 0.7435, 0.9619], ["O", 0.1151, 0.0141, 0.0012], ["O", 0.0936, 0.1325, 0.7864], ["O", 0.9429, 0.453, 0.0189], ["Hf", 0.9646, 0.0725, 0.1068], ["Hf", 0.7672, 0.444, 0.0882], ["O", 0.4787, 0.6672, 0.3233], ["O", 0.7449, 0.5945, 0.7429], ["O", 0.878, 0.1367, 0.7531], ["O", 0.1378, 0.6697, 0.8666], ["Hf", 0.7469, 0.4323, 0.3819], ["O", 0.1628, 0.3464, 0.6724], ["Hf", 0.6651, 0.4204, 0.722], ["Hf", 0.4818, 0.5737, 0.499], ["Hf", 0.6675, 0.1344, 0.2611], ["B", 0.9752, 0.1502, 0.8337], ["O", 0.924, 0.6967, 0.9555], ["O", 0.4547, 0.9589, 0.5579], ["O", 0.172, 0.7338, 0.304], ["O", 0.6415, 0.6975, 0.4913], ["Hf", 0.3954, 0.0803, 0.4178], ["O", 0.4763, 0.2069, 0.3007], ["O", 0.9493, 0.1777, 0.9525], ["Hf", 0.8088, 0.6824, 0.5894], ["Hf", 0.2352, 0.8945, 0.2016], ["O", 0.6538, 0.5036, 0.2436]]}, "structure_after_r2scan": {"lattice_angstrom": [[10.764, 0.12, -0.043], [0.12, 10.999, 0.103], [-0.043, 0.103, 10.862]], "sites_fractional": [["O", 0.3488, 0.49, 0.3948], ["O", 0.0646, 0.975, 0.2507], ["O", 0.3549, 0.5264, 0.8596], ["Hf", 0.0927, 0.1194, 0.3592], ["O", 0.1735, 0.273, 0.4485], ["O", 0.021, 0.2183, 0.2148], ["Hf", 0.0489, 0.8443, 0.9197], ["O", 0.2956, 0.0418, 0.7148], ["O", 0.3888, 0.191, 0.5702], ["Hf", 0.2561, 0.0641, 0.8963], ["O", 0.816, 0.0483, 0.218], ["O", 0.4161, 0.7449, 0.5425], ["O", 0.8638, 0.5549, 0.4536], ["B", 0.0645, 0.7017, 0.5965], ["O", 0.5896, 0.0099, 0.3761], ["Hf", 0.5451, 0.6552, 0.148], ["O", 0.53, 0.5612, 0.7228], ["Hf", 0.497, 0.0949, 0.6995], ["O", 0.3591, 0.7435, 0.1421], ["Hf", 0.383, 0.1714, 0.1458], ["Hf", 0.527, 0.8382, 0.4213], ["O", 0.6829, 0.0669, 0.6374], ["Hf", 0.2848, 0.5959, 0.2444], ["O", 0.7482, 0.2425, 0.4036], ["O", 0.5117, 0.9082, 0.7854], ["Hf", 0.3, 0.7099, 0.9563], ["O", 0.7025, 0.6136, 0.0455], ["O", 0.948, 0.9038, 0.7763], ["O", 0.116, 0.4955, 0.3143], ["O", 0.4574, 0.3008, 0.0288], ["Hf", 0.803, 0.7731, 0.0809], ["O", 0.8139, 0.3469, 0.6316], ["Hf", 0.3149, 0.8529, 0.6628], ["O", 0.7011, 0.3878, 0.9105], ["Hf", 0.7762, 0.9591, 0.7799], ["O", 0.6181, 0.4473, 0.5247], ["O", 0.1284, 0.423, 0.872], ["Hf", 0.2097, 0.4453, 0.5084], ["B", 0.3925, 0.572, 0.7421], ["O", 0.6833, 0.057, 0.913], ["B", 0.1867, 0.3431, 0.798], ["Hf", 0.5905, 0.7328, 0.7948], ["Hf", 0.31, 0.4135, 0.9964], ["Hf", 0.0574, 0.3956, 0.1634], ["O", 0.9654, 0.7621, 0.5071], ["Hf", 0.1794, 0.1605, 0.6147], ["O", 0.7042, 0.2707, 0.1198], ["O", 0.2628, 0.0994, 0.2697], ["Hf", 0.6112, 0.2254, 0.9536], ["Hf", 0.5465, 0.941, 0.9868], ["Hf", 0.9958, 0.5666, 0.86], ["Hf", 0.8187, 0.1812, 0.5763], ["O", 0.4173, 0.5273, 0.1087], ["O", 0.377, 0.9045, 0.3294], ["O", 0.56, 0.0887, 0.1077], ["O", 0.1597, 0.7897, 0.0649], ["O", 0.5761, 0.2601, 0.7593], ["O", 0.7027, 0.8315, 0.911], ["O", 0.114, 0.5983, 0.5241], ["O", 0.2511, 0.8756, 0.8594], ["O", 0.273, 0.2663, 0.8545], ["O", 0.891, 0.7103, 0.2293], ["O", 0.3809, 0.706, 0.7641], ["O", 0.188, 0.5295, 0.0923], ["O", 0.7162, 0.8174, 0.6748], ["O", 0.8836, 0.4187, 0.2438], ["Hf", 0.0075, 0.6566, 0.3586], ["O", 0.9043, 0.9163, 0.0279], ["O", 0.6267, 0.8288, 0.1463], ["O", 0.2281, 0.2922, 0.1141], ["O", 0.9931, 0.136, 0.5244], ["O", 0.982, 0.6435, 0.6883], ["O", 0.3495, 0.9944, 0.0657], ["O", 0.2147, 0.0331, 0.4875], ["O", 0.3418, 0.5217, 0.6294], ["O", 0.1551, 0.7846, 0.6301], ["O", 0.4507, 0.0998, 0.8904], ["O", 0.4945, 0.7431, 0.9637], ["O", 0.1159, 0.0142, 0.006], ["O", 0.0883, 0.1346, 0.788], ["O", 0.9424, 0.4551, 0.02], ["Hf", 0.9608, 0.0715, 0.1063], ["Hf", 0.766, 0.4415, 0.0884], ["O", 0.4757, 0.6671, 0.3252], ["O", 0.7586, 0.585, 0.7442], ["O", 0.8712, 0.1324, 0.7553], ["O", 0.1371, 0.6713, 0.8674], ["Hf", 0.7512, 0.4324, 0.3843], ["O", 0.1669, 0.344, 0.6719], ["Hf", 0.6693, 0.4194, 0.7228], ["Hf", 0.4833, 0.5756, 0.4991], ["Hf", 0.6684, 0.1364, 0.2627], ["B", 0.9688, 0.151, 0.8351], ["O", 0.9239, 0.7009, 0.955], ["O", 0.4559, 0.9608, 0.5582], ["O", 0.1732, 0.7338, 0.3035], ["O", 0.6474, 0.6949, 0.4835], ["Hf", 0.3954, 0.0817, 0.4177], ["O", 0.4744, 0.2083, 0.2979], ["O", 0.9428, 0.1801, 0.9528], ["Hf", 0.8114, 0.6798, 0.5891], ["Hf", 0.235, 0.8944, 0.1994], ["O", 0.6519, 0.5005, 0.2449]]}, "run_times": ["r²SCAN and HSE06 on the channel's crystal in our DFT code (4 atoms): 11 s on 16 vCPUs (Intel Xeon).", "melt, quench and vibrations of the glass with PET-MAD, 6 runs (103 atoms): 1,745 to 2,161 s each on 4 vCPUs (AMD EPYC).", "r²SCAN relaxation of the glass in our DFT code, 6 runs (103 atoms): 133 to 695 s each on 16 vCPUs (AMD EPYC, Intel Xeon).", "levels of the glass in our DFT code, once with HSE06 and twice with dielectric-dependent PBE0, 6 runs (103 atoms): 471 to 980 s each on 16 vCPUs (AMD EPYC).", "melt and quench of the insulator on the channel with PET-MAD, 10 runs (286 atoms): 1,378 to 2,727 s each on 16 vCPUs (AMD EPYC, Intel Xeon).", "r²SCAN relaxation of the stack in our DFT code, 10 runs (376 atoms): 336 to 963 s each on 16 vCPUs (AMD EPYC, Intel Xeon)."]}